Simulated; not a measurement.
{"formula": "TlHoTe2", "space_group": "R-3m", "property": "band gap", "method": {"name": "HSE06, without phonons or spin–orbit coupling, but for the values that name the coupling", "program": "our DFT code", "known_error": "In our tests on six semiconductors with 4f electrons in the core, HSE06's gap was narrower than the measured one, mostly an edge of absorption, by 0.35 eV on average and by up to 0.6."}, "notes": ["HSE06's band edges were sought on its k-mesh, at points where the ground state's bands lie at or near their edges, and where its own levels pointed to a narrower gap. So a place that symmetry doesn't fix is usually taken from those bands, and is only rough.", "Real 4f levels can lie within the gap, and absorb light below it.", "Coordinates of k are in the reciprocal axes of the conventional cell.", "The remaining notes are on the crystal's structure and ground state.", "Ho is calculated as trivalent, with its 4f electrons held in the core, so their moment and levels are left out. Its PAW file is pslibrary's, regenerated with an added f projector that was set by agreement with VASP.", "The ground state's values with spin–orbit coupling are our DFT code's without it, plus the changes that VASP finds in r²SCAN, since our DFT code can't add it with our PAW files that hold 4f electrons in the core."], "caution": "The crystal's structure or ground state is in some doubt; see the notes after the results.", "structure": {"cell": {"a": 4.384, "c": 24.277}, "sites": [["Tl", "3a", 0, 0, 0], ["Ho", "3b", 0, 0, 0.5], ["Te", "6c", 0, 0, 0.238]], "relaxed_in": "r²SCAN+rVV10", "starting_structure": "a calculated one from the Materials Project"}, "values": {"band_gap_eV": 0.96, "gap_type": "indirect", "valence_top_at": "zone-boundary point k = (0, 0, 1.5)", "conduction_bottom_at": "near k = (0, 0.46, 1.5)", "least_direct_gap_eV": 1.97, "least_direct_gap_at": "zone-boundary point k = (0, 0, 1.5)", "band_gap_with_spin_orbit_eV": 0.83, "least_direct_gap_with_spin_orbit_eV": 1.76}, "ground_state": {"method": "r²SCAN+rVV10", "program": "our DFT code", "energy_above_hull_meV_per_atom": 0, "band_gap_eV": 0.74, "band_gap_with_spin_orbit_eV": 0.61, "magnetic_order_without_4f_moments": "none"}, "notes_on_the_results": {"notes": ["The gap with spin–orbit coupling is HSE06's, less the 0.13 eV that the coupling takes from the gap in VASP's r²SCAN on this structure. That is only an estimate, and may be too wide, since VASP's band edges weren't searched for. The least direct gap with it is estimated in the same way. The coupling can't be added in our DFT code, since our PAW files with 4f electrons in the core are only scalar-relativistic.", "The remaining notes are on the crystal's structure and ground state.", "The ground state's band edges weren't searched for again with spin–orbit coupling, so its gap with that may be too wide."]}, "run_times": {"this_property": ["Our DFT code, HSE06 single point with band energies (4 atoms, 108 k-points, bands at 4 k-points): 40 s on 16 vCPUs (AMD EPYC)."]}}